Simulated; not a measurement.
{"formula": "YAuGa", "space_group": "Imm2", "property": "optical response and colour of a metal", "method": {"name": "r²SCAN", "program": "dft", "known_error": "In our tests on 21 metals, its reflectance near 633 nm missed the measured one by 4 percentage points in the median, but by 19 to 28 in copper, TiN and AuAl₂, and in an earlier test by 38 in VN."}, "notes": ["The spectrum is that of independent particles, without local fields or spin–orbit coupling. The free electrons' damping isn't calculated, but taken as 0.1 eV. The transitions between bands are smeared by 0.1 eV, and their lifetimes, which would smooth peaks and dips, are left out.", "A reflectance is a flat surface's at normal incidence, and the colour is that of its mirror reflection in daylight. They and ε are means over polarisations. The film is free-standing and has that mean ε, and the sunlight is AM1.5G. The sphere is far smaller than the wavelength, and a value for a range is a mean over photon energy. The dip is the lowest clear local minimum from 390 to 750 nm, and its place is only rough.", "r²SCAN puts the filled d bands of Au too high, so any transitions from them begin too low, in a true metal by some tenths of an eV.", "The lowest plasmon is taken as the first energy at which ε₁ rises through zero with an ε₂ under 2, or under 5 if that zero is sharp. The strongest peak of energy loss can lie far higher. Over 8 eV ε₁ often grazes zero, so the plasmon can be many eV wide, and another zero could have counted. Its energy hasn't been tested against measurement."], "values": {"unscreened_plasma_energy_of_free_electrons_eV": 3.94, "least_unscreened_plasma_energy_over_polarisations_eV": 3.71, "polarisation_of_plasmon_and_onset": "none, as they are those of the mean ε", "lowest_plasmon_eV": 13.05, "interband_onset_eV": null, "reflectance_percent": {"450 nm": 42, "550 nm": 48, "633 nm": 51, "650 nm": 52}, "permittivity_at_633_nm": {"ε1": -1.1, "ε2": 15}, "dip_in_reflectance": {"wavelength_nm": 430, "reflectance_percent": 40}, "interband_ε2": {"0.5 eV": 21, "0.75 eV": 30, "1 eV": 26, "1.25 eV": 37, "1.5 eV": 25, "2 eV": 15, "3 eV": 11, "5 eV": 8.8}, "plasmonic_quality_−ε1/ε2_at_633_nm": 0.07, "colour_CIELAB": {"L*": 75, "a*": 0, "b*": 6, "C*": 6}, "sunlight_absorbed_by_an_opaque_piece_percent": 46, "daylight_through_a_10_nm_film_percent": 31, "width_of_hyperbolic_range_eV": 0.0, "absorption_of_a_small_sphere_in_water_um2_per_um3": {"400 to 700 nm": 19, "700 to 1350 nm": 5.3}, "mean_interband_ε2_from_800_to_2500_nm": 29}, "structure": {"cell": {"a": 4.492, "b": 7.075, "c": 7.771}, "sites": [["Y", "2a", 0, 0, 0], ["Y", "2b", 0, 0.5, 0.0524], ["Au", "4d", 0, 0.2265, 0.3613], ["Ga", "4d", 0, 0.3011, 0.6931]], "relaxed_in": "r²SCAN", "starting_structure": "a guess, made by putting other elements into another crystal's structure, and relaxing or resizing it with learned potentials"}, "ground_state": {"method": "r²SCAN", "program": "dft", "energy_above_hull_meV_per_atom": 0, "magnetic_order": "none"}, "notes_on_the_results": {"notes": ["The free electrons' plasma energy is 3.94 eV (4.0 along a, 4.1 along b and 3.7 along c). The mean ε₁ first rises through zero at 0.63 eV, but with an ε₂ of 38 that is too damped to count as a plasmon. The lowest zero that is sharp, or has little loss, is the plasmon at 13.05 eV. By axis, the lowest plasmons are: none under 8 eV (a zero at 0.69 eV is too damped) along a, 7.49 eV (a zero at 0.71 eV is too damped) along b and none under 8 eV (a zero at 0.48 eV is too damped) along c.", "Up to 8 eV, the mean ε₂ of the transitions between bands has a local peak of 40 at 1.2 eV. It is already over 1 at 0.3 eV, the lowest energy that is looked at, so no onset is given. A clear window, in which it stays under 1 just above the plasmon, is looked for only where the plasmon lies under 5 eV.", "At 633 nm, by axis, ε is −0.01 + 12i along a, −6.2 + 16i along b and 2.8 + 18i along c. Depending on the polarisation, it reflects 46% along a, 59% along b and 50% along c, a contrast of 13 points.", "The absorption of a small sphere of it in water has no strong, clear peak between 0.5 and 5 eV, but rises to 60 μm² per μm³ by 5 eV. The sphere's plasmon needs ε₁ near −3.5 and a small ε₂.", "From 1.70 eV to 2.80 eV, ε₁ is negative for one polarisation and positive for another, and that is the widest of several such stretches. But to count as hyperbolic it has to be larger in size than ε₂ in both, and no such range is 0.05 eV wide. Within that stretch it comes nearest at 2.40 eV, where ε is 3.9 + 11i along a, −3.9 + 11i along b and 0.68 + 17i along c."]}, "run_times": {"this_property": ["r²SCAN single point with independent-particle optics (6 atoms, 600 k-points, 90 bands, k·p interpolation between the k-points): 97 s on 4 vCPUs (AMD EPYC)."]}}